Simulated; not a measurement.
{"formula": "BeO", "space_group": "P6_3mc", "property": "a dopant's or impurity's charge states, levels and formation energy", "of": {"defect": "interstitial Cl"}, "series": ["Guests between the atoms in BeO (P6_3mc)", "Cl between the atoms in different crystals"], "results": {"r²SCAN": {"method": {"name": "r²SCAN supercell at one k-point, searched from several starting structures in PBEsol, with more supplied afterwards, corrected for its size, and set against HSE06's band edges, with the energies of the states that are stable or nearly so from a larger supercell of 224 atoms", "program": "VASP 6.6.1 for the supercells and the alignment of the band edges, and our DFT code for the host's permittivities, gap in HSE06 and competing phases, with our own scripts for the search, the relaxations and the size correction", "known_error": "As it's run here, against 10 measured levels of interstitials (all in Si or Ge), this method was 0.08 eV off on average, or 7% of the gap (18% at worst), where guessing mid-gap is 27% off. Any that it didn't find in the gap (2) count as at its edge. That passed our mark. The tests of the method as it's run here weren't blind: the calculation, and our rules for which values count, were refined after results on those cases had been seen, though nothing was fitted to them. Formation energies were checked only for 8 interstitial 3d metals in Si, and were 0.43 eV (16%) from measured ones on average, and mostly too low.", "formation_energies": "They are VASP's, all lowered by 0.10 eV, which is our DFT code's difference from it on single points at a charge of −1, each with its own elements. That is because VASP's PAW files here are lighter."}, "values": {"host_band_gap_in_HSE06_eV": 9.56, "stable_charges": [1, -1], "further_charges_may_be_stable": true, "transition_levels": [{"charges": "+1/-1", "above_valence_band_eV": 4.56, "below_conduction_band_eV": 5.0}], "formation_energy_with_fermi_level_at_valence_band_top_eV": {"+1": 6.27, "0": 11.56, "-1": 15.39}, "formation_energy_with_fermi_level_in_mid_gap_eV": 10.6, "growth_for_these_energies": {"favours_the_defect": "most", "chemical_potentials_from_elements_at_0_K_eV": {"Cl": -1.2}, "in_equilibrium_with": ["Cl₂ gas at 1000 K and 1 bar"]}}, "bader_charges": {"method": "Bader's partition of r²SCAN's density in our DFT code, on VASP's structures and spins, in units of e. They are usually much smaller than formal charges.", "by_the_cell's_charge": {"+2": {"guest": -0.9, "nearest_neighbours": [{"element": "Be", "count": 4, "mean_charge": 1.75, "in_the_perfect_crystal": 1.76}]}, "+1": {"guest": -0.9, "nearest_neighbours": [{"element": "Be", "count": 4, "mean_charge": 1.75, "in_the_perfect_crystal": 1.76}]}, "−1": {"guest": -0.92, "nearest_neighbours": [{"element": "Be", "count": 4, "mean_charge": 1.75, "in_the_perfect_crystal": 1.76}]}}}, "second_code": {"method": "Our DFT code repeated the stable states in r²SCAN as single points on VASP's structures and spins, with its own PAW files and its own energies of the elements. It then searched each for a lower electronic state, with the spin free and the atoms held. The structures, the band edges, any change in a larger supercell and any hydrogen-like estimate are taken from the first calculation, so those aren't checked.", "levels_above_valence_band": {"(+1/−1)": {"VASP_eV": 4.56, "dft_eV": 4.57, "difference_as_percent_of_the_gap": 0.1}}, "formation_energy_from_the_elements_in_mid_gap": {"VASP_eV": 9.5, "dft_eV": 9.4, "difference_as_percent": -1.0}, "search_by_charge": {"+2": "It found no state more than 0.05 eV lower.", "+1": "It found no state more than 0.05 eV lower.", "−1": "It found no state more than 0.05 eV lower."}}, "g0w0": {"method": "Our DFT code ran G₀W₀ from r²SCAN, without spin–orbit coupling, on the host's own cell, with a k-mesh of 5×5×3, and on the defect's closed shells, with the supercell's 104 sites and one k-point. A closed shell's quasiparticle gives the level with the atoms held, and our own code corrects that for the cell's size, taking its charge as a point. VASP's energy of the relaxation that follows is added where an electron leaves, and subtracted where one arrives. A level that takes several electrons at once is the mean of its steps. These levels weren't converged in the cell's size or checked against measurements, and a d or f level can depend strongly on the functional from which G₀W₀ starts.", "host's_gap_eV": 11.27, "levels": {"(+1/−1)": {"r²SCAN's_level_as_percent_of_HSE06's_gap": 48, "G₀W₀'s_level_above_its_valence_band_eV": 5.29, "as_percent_of_its_gap": 47, "steps": [{"from_charge": 1, "to_charge": 0, "G₀W₀'s_level_with_the_atoms_held_eV": 10.13, "r²SCAN's_relaxation_energy_eV": 3.8, "change_in_a_larger_supercell_eV": 0.06}, {"from_charge": -1, "to_charge": 0, "G₀W₀'s_level_with_the_atoms_held_eV": 2.27, "r²SCAN's_relaxation_energy_eV": 2.03, "change_in_a_larger_supercell_eV": -0.1}]}}}}, "HSE06": {"method": {"name": "HSE06 supercell at one k-point, with the atoms relaxed from where r²SCAN left them after a search in PBEsol, and also from where the other hybrid did, and from the structures that were supplied afterwards, and corrected for its size, with r²SCAN's changes of energy in a larger supercell of 224 atoms", "program": "Our DFT code, after the semilocal runs in VASP 6.6.1, with our own scripts for the search, the relaxations and the size correction", "known_error": "As it's run here, against 9 measured levels of interstitials (all in Si or Ge), this method was 0.13 eV off on average, or 12% of the gap (28% at worst), where guessing mid-gap is 26% off. Any that it didn't find in the gap (2) count as at its edge. That missed our pass mark, since it lacked over a fifth of the levels. It gave no value for 1 more. The tests of the method as it's run here weren't blind: the calculation, and our rules for which values count, were refined after results on those cases had been seen, though nothing was fitted to them."}, "values": {"host_band_gap_eV": 9.56, "stable_charges": [1, -1], "further_charges_may_be_stable": true, "transition_levels": [{"charges": "+1/-1", "above_valence_band_eV": 4.51, "below_conduction_band_eV": 5.06}]}}, "DD-RSH-CAM": {"method": {"name": "DD-RSH-CAM supercell at one k-point, with the atoms relaxed from where r²SCAN left them after a search in PBEsol, and from the structures that were supplied afterwards, and corrected for its size, with r²SCAN's changes of energy in a larger supercell of 224 atoms", "program": "Our DFT code, after the semilocal runs in VASP 6.6.1, with our own scripts for the search, the relaxations and the size correction", "known_error": "As it's run here, against 9 measured levels of interstitials (all in Si or Ge), this method was 0.23 eV off on average, or 20% of the gap (54% at worst), and mostly too high, where guessing mid-gap is 26% off. Any that it didn't find in the gap (2) count as at its edge. That missed our pass mark, since it lacked over a fifth of the levels. It gave no value for 1 more. The tests of the method as it's run here weren't blind: the calculation, and our rules for which values count, were refined after results on those cases had been seen, though nothing was fitted to them."}, "values": {"host_band_gap_eV": 11.66, "stable_charges": [1, -1], "further_charges_may_be_stable": true, "transition_levels": [{"charges": "+1/-1", "above_valence_band_eV": 5.91, "below_conduction_band_eV": 5.75}]}}}, "agreement": "The functionals r²SCAN, HSE06 and DD-RSH-CAM agree that this defect can turn positive (a donor level) or negative (an acceptor level), and that it is stable at a charge of +1 and −1. A level counts here however deep it is, and needn't dope the crystal. Further charges may be stable in each. The one level that can be compared is (+1/−1): r²SCAN, HSE06 and DD-RSH-CAM put it 48%, 47% and 51% of the way up their gaps, and differ by 4% of the gap. These results aren't independent: they share the structures that were supplied, the hybrids otherwise start from r²SCAN's structures and spins, or from each other's, and try no other charge, and r²SCAN takes HSE06's band edges.", "formation_energy_from_the_elements_in_mid_gap": {"about": "The guest comes from its element at 0 K, and any atom that it replaces returns to its own, so no compound limits their chemical potentials. The Fermi level is in the middle of HSE06's gap, and each method has its own lowest charge there. The elements have r²SCAN's structures and magnetic orders in each method, but for weak moments and moves worth under 0.05 eV, and any change that r²SCAN found in a larger supercell is added in each. Unless it's noted otherwise, the r²SCAN and rev-vdW-DF2 values are VASP's, shifted by our DFT code's difference from it on single points in r²SCAN. The HSE06 value comes from the same code and supercells as its levels, with no dispersion forces. The rev-vdW-DF2 value comes from single points in VASP on r²SCAN's structures and spins, at each charge within 0.5 eV of the lowest in r²SCAN. HSE06's and rev-vdW-DF2's formation energies haven't been checked against measurements.", "r²SCAN": {"program": "VASP, shifted towards our DFT code", "charge": -1, "energy_eV": 9.4}, "HSE06": {"program": "our DFT code", "charge": -1, "energy_eV": 9.15, "by_charge_with_fermi_level_at_valence_band_top_eV": {"+1": 4.92, "−1": 13.93}}, "rev-vdW-DF2": {"program": "VASP, shifted towards our DFT code", "charge": -1, "energy_eV": 9.37}, "agreement": {"on_the_sign": "they agree", "spread_eV": 0.25, "spread_as_percent_of_the_mean_size": 3}}, "explaining_quantities": {"about": "These are for the first supercell, and the charges that came out stable, except those whose energy is only an estimate. Each functional relaxes from the last one's structure, and stops once it's predicted to gain under 8 meV more (16 in r²SCAN, after its first step), so distances may be a few hundredths of an Å off its own minimum, or still the last one's. One k-point can split bonds that should be equal, by as much as 6% for a soft centre in a narrow gap, and so a splitting of that size doesn't show a real distortion. A guest's move off its site may be false too. Orbitals are Kohn–Sham ones at the supercell's one k-point, which misses the band edges, and count from that functional's own valence-band top with no correction for the cell's charge, so they aren't transition levels. The nearest atoms needn't all be bonded.", "host_band_edges_on_r²SCAN's_structure_with_the_mean_potentials_aligned": {"r²SCAN": {"valence_band_top_eV": 0.0, "conduction_band_bottom_eV": 8.57}, "HSE06": {"valence_band_top_eV": -0.89, "conduction_band_bottom_eV": 8.67}}, "host_static_permittivity_in_r²SCAN_principal_values": [6.7, 6.7, 7.5], "r²SCAN": {"moments_and_shares": "within VASP's atomic spheres", "by_charge": {"+2": {"is_settled": false, "nearest_atoms_Å": {"Be": [1.98, 2.01, 2.01, 2.02]}, "largest_move_of_a_host_atom_Å": 2.78, "the_cell's_moment_μB": 1, "moment_on_the_guest_μB": 0.0, "highest_filled_orbital": {"eV": -0.23, "percent_on_the_guest": 1}, "lowest_empty_orbital": {"eV": 0.49, "percent_on_the_guest": 0}}, "+1": {"nearest_atoms_Å": {"Be": [1.96, 1.99, 2.0, 2.07]}, "largest_move_of_a_host_atom_Å": 2.73, "the_cell's_moment_μB": 0, "highest_filled_orbital": {"eV": 0.55, "percent_on_the_guest": 0}, "lowest_empty_orbital": {"eV": 7.32, "percent_on_the_guest": 0}}, "-1": {"nearest_atoms_Å": {"Be": [2.0, 2.0, 2.03, 2.03]}, "largest_move_of_a_host_atom_Å": 2.92, "the_cell's_moment_μB": 0, "highest_filled_orbital": {"eV": 1.74, "percent_on_the_guest": 0}, "lowest_empty_orbital": {"eV": 8.96, "percent_on_the_guest": 1}}}}, "HSE06": {"moments_and_shares": "Hirshfeld's and Voronoi's, in our DFT code", "by_charge": {"+2": {"is_settled": false, "nearest_atoms_Å": {"Be": [1.98, 2.01, 2.01, 2.02]}, "largest_move_of_a_host_atom_Å": 2.78, "the_cell's_moment_μB": 1, "moment_on_the_guest_μB": 0.0, "highest_filled_orbital": {"eV": -0.31, "percent_on_the_guest": 2}, "lowest_empty_orbital": {"eV": 1.89, "percent_on_the_guest": 0}}, "+1": {"nearest_atoms_Å": {"Be": [1.97, 1.99, 1.99, 2.06]}, "largest_move_of_a_host_atom_Å": 2.73, "the_cell's_moment_μB": 0, "highest_filled_orbital": {"eV": 0.53, "percent_on_the_guest": 0}, "lowest_empty_orbital": {"eV": 9.31, "percent_on_the_guest": 3}}, "-1": {"nearest_atoms_Å": {"Be": [2.0, 2.0, 2.03, 2.03]}, "largest_move_of_a_host_atom_Å": 2.92, "the_cell's_moment_μB": 0, "highest_filled_orbital": {"eV": 1.65, "percent_on_the_guest": 0}, "lowest_empty_orbital": {"eV": 9.9, "percent_on_the_guest": 18}}}}, "DD-RSH-CAM": {"moments_and_shares": "Hirshfeld's and Voronoi's, in our DFT code", "by_charge": {"+3": {"is_settled": false, "nearest_atoms_Å": {"O": [1.54, 1.55, 2.22], "Be": [2.25]}, "largest_move_of_a_host_atom_Å": 1.64, "the_cell's_moment_μB": 0, "highest_filled_orbital": {"eV": 0.08, "percent_on_the_guest": 30}, "lowest_empty_orbital": {"eV": 7.84, "percent_on_the_guest": 40}}, "+2": {"is_settled": false, "nearest_atoms_Å": {"Be": [2.0, 2.02, 2.03, 2.03]}, "largest_move_of_a_host_atom_Å": 2.77, "the_cell's_moment_μB": 1, "moment_on_the_guest_μB": 0.01, "highest_filled_orbital": {"eV": -0.32, "percent_on_the_guest": 3}, "lowest_empty_orbital": {"eV": 4.68, "percent_on_the_guest": 1}}, "+1": {"nearest_atoms_Å": {"Be": [1.97, 2.0, 2.0, 2.06]}, "largest_move_of_a_host_atom_Å": 2.73, "the_cell's_moment_μB": 0, "highest_filled_orbital": {"eV": 0.38, "percent_on_the_guest": 0}, "lowest_empty_orbital": {"eV": 11.85, "percent_on_the_guest": 4}}, "-1": {"nearest_atoms_Å": {"Be": [2.01, 2.01, 2.03, 2.05]}, "largest_move_of_a_host_atom_Å": 2.9, "the_cell's_moment_μB": 0, "highest_filled_orbital": {"eV": 1.45, "percent_on_the_guest": 1}, "lowest_empty_orbital": {"eV": 12.14, "percent_on_the_guest": 2}}}}}, "structure": {"host": {"relaxed_in": "r²SCAN", "relaxed_by": "our DFT code", "cell": {"a": 2.691, "c": 4.371}, "sites": [["Be", "2b", "1/3", "2/3", 0], ["O", "2b", "1/3", "2/3", 0.3777]], "starting_structure": "a measured one from the Crystallography Open Database"}, "defect_in_r²SCAN": {"supercell_vectors_Å": [[6.727, 6.991, 0.0], [-2.691, 9.321, 0.0], [4.036, 2.33, 8.741]], "the_16_nearest_atoms_from_the_guest_by_charge_Å": {"+2, not settled": [["Be", 0.03, 0.39, -1.94], ["Be", 0.01, -1.87, 0.75], ["Be", 1.61, 0.97, 0.72], ["Be", -1.62, 0.98, 0.73], ["O", -0.01, -2.05, -1.74], ["O", 2.73, 0.04, 0.09], ["O", -2.74, 0.06, 0.08], ["O", -1.4, 0.93, -2.18], ["O", -1.4, -2.37, 0.13], ["O", 0.0, -1.54, 2.29], ["O", 1.42, 0.94, -2.18], ["O", 1.38, 2.4, 0.08], ["O", -1.38, 2.41, 0.08], ["O", 1.36, 0.84, 2.28], ["O", 1.41, -2.39, 0.18], ["O", -0.06, -1.04, -2.59]], "+1": [["Be", -1.67, -0.62, 0.82], ["Be", 0.04, 1.88, 0.66], ["Be", 1.66, -0.9, 0.66], ["Be", 0.03, 0.05, -2.07], ["O", -0.84, -2.49, -0.44], ["O", -1.35, -0.72, -2.27], ["O", 1.4, -0.74, 2.23], ["O", -1.31, 2.41, 0.02], ["O", 1.41, -0.74, -2.23], ["O", -2.75, 0.14, 0.02], ["O", 0.04, 1.63, -2.23], ["O", 2.77, 0.05, 0.02], ["O", 0.03, 1.65, 2.23], ["O", -1.35, -0.64, 2.34], ["O", 1.39, 2.41, 0.03], ["Be", 0.04, 0.08, 2.78]], "-1": [["Be", 1.65, 0.88, 0.69], ["Be", 0.07, -1.87, 0.71], ["Be", -1.72, 0.96, 0.46], ["Be", 0.17, -0.07, -2.03], ["O", -1.28, -2.41, 0.07], ["O", 0.11, -1.65, -2.19], ["O", -1.23, 0.78, 2.33], ["O", 1.47, 2.33, 0.07], ["O", 1.51, 0.74, -2.19], ["O", 1.45, 0.74, 2.26], ["O", 1.43, -2.39, 0.07], ["O", -1.05, 0.66, -2.51], ["Be", 0.05, -0.02, 2.8], ["O", 2.8, -0.02, 0.07], ["O", -2.4, 1.12, -0.91], ["O", 0.08, -1.63, 2.28]]}}}, "notes": {"on all the methods": ["Charges from +3 to −1 were calculated, in a supercell of 104 atoms whose images lie 9.7 Å apart. There, at one mean-value k-point, away from Γ, VASP relaxed 88 defect structures with PBEsol, and then, with r²SCAN, the best at each charge that the defect held. A relaxation stops, often at its first step in the second functional, once it is predicted to gain under 4 meV more in the first or 8 meV in the second (16 after its first step), and that gain is counted. One that runs out of steps may have up to 50 meV left. The size correction (after Kumagai and Oba) uses a static permittivity of 6.7 to 7.5 by axis. Of the structures in PBEsol, 60 began from random places, at charges of +3, +2, +1, 0 and −1, and one of these came to no usable end. Where PBEsol left other forms near the best there, the lowest few were relaxed in r²SCAN too. Last, seven in PBEsol began from the best structure of a nearby charge. That stage, with its finds carried to nearby charges, lowered the first supercell's own state by 0.09 eV at +3, 0.59 eV at +1, 0.31 eV at 0 and 0.46 eV at −1. After all that, two more structures were supplied, since other runs of ours suggested a lower state or a further stable charge. At −1 there was one that we had reached by relaxations, at this charge or others, from a structure that a separate search of ours by DFT had found for the same defect in another supercell. At +2 there was one that we had reached by relaxations, at this charge or others, from a starting structure with the guest in a host atom's place and that atom beside it. Each was relaxed in r²SCAN in the first supercell and, if it was sound there, in the larger one, which decides. That lowered r²SCAN's own state by 0.62 eV at +2 and 0.56 eV at −1. Each form that we had reached so was also tried in PBEsol at any nearby charge where it seemed promising, and only the best were supplied.", "But for what was supplied, only its likeliest places and some random ones were calculated, so a lower one may have been missed.", "A guest that takes a host atom's site, and leaves that atom between the others, can count as this defect too, but the search often misses such forms. The values aren't compared with those of the two as separate defects, which may cost less.", "At a charge of +2, +1 and −1 it has in effect taken one O's site in the first supercell, so the atom without a site is the host's.", "Only the nearest neighbours are listed, so longer bonds may be left out.", "Every value leaves out spin–orbit coupling, which in r²SCAN hardly changes the host's gap.", "The host was relaxed with its symmetry kept. On a coarser k-mesh that both codes took, VASP's gap with the supercell's PAW files differs from our DFT code's in HSE06 by +0.000 eV (+0.0%), and in DD-RSH-CAM by −0.006 eV (−0.1%).", "DD-RSH-CAM's share of exact exchange comes from the electronic permittivity in r²SCAN, and wasn't made self-consistent. Fitted to the screening in the random-phase approximation on r²SCAN's bands, its inverse range is 1.55 Å⁻¹.", "The search can still miss a lower structure. In 91 settled defects of a random sample, twelve further random starting structures at each charge that they held lowered the least energy at some Fermi level by over 0.1 eV in 11, in r²SCAN's first supercell. The median of those falls was 0.4 eV (17% of the gap), and the largest 1.9 eV. Counting unstable charges too, 27 of 424 states fell by over 0.1 eV. This record's values include no such further random structures.", "At a charge of +3, 0 and −1, the stage with random starts replaced the search's earlier state, for a gain of under 0.5 eV. That earlier state didn't go on to any larger supercell or hybrid, where it could be the lower. ", "To scale any error here, 0.1 eV is 1% of this crystal's gap in HSE06. The tests and other runs of ours that the methods' notes cite mostly used earlier builds of the programs."], "on r²SCAN": ["Aligned by the mean electrostatic potential, HSE06's valence-band top lies 0.89 eV below r²SCAN's, and its conduction-band bottom 0.10 eV above r²SCAN's, whose gap is 8.57 eV with the supercell's settings. Unless it is said below, a deep level stays put while those edges move, so its depth changes by that edge's shift.", "With r²SCAN, VASP also relaxed the states that are stable or nearly so in a larger supercell, of 224 atoms whose images lie 12.5 Å apart, and corrected them likewise. That changed their energies by −0.23 eV at +3, −0.26 eV at +2, −0.26 eV at +1, −0.20 eV at 0 and −0.30 eV at −1. The results include those changes, while the structures are the first cell's. Any other charge takes the change of the nearest one that was repeated. Counting from the valence-band top, the first cell alone gave (+2/+1) at 0.68 eV; (+1/−1) at 4.58 eV. Not all of that is settled. A still larger cell might move the formation energy by up to as much again, either way.", "The level (+1/−1) takes more than one electron at once (negative U), and there the charge 0 lies 0.73 eV higher.", "At a charge of −1, it has 4 Be at 2.00 to 2.03 Å, and one O atom has moved 2.9 Å away from it. At a charge of +1, it has 4 Be at 1.96 to 2.07 Å, and one O atom has moved 2.7 Å away from it, and two O have formed a bond of 1.39 Å. At a charge of +2, with one unpaired electron and 67% of the atoms' spin on two O, it has 4 Be at 1.98 to 2.02 Å, and one O atom has moved 2.8 Å away from it, and two O have formed a bond of 1.32 Å.", "From its element at 0 K, whatever else that would form, it costs 1.20 eV less.", "At a charge of +2 the last hole lies on the host, is repelled by the defect, and is bound by less than the valence-band top moves from r²SCAN to HSE06, so that charge isn't counted. Whether a charge more positive than +1 is stable isn't known, since that turns on an energy that this method can't give.", "These numbers aren't settled, and are only for information. With the Fermi level at the valence-band top, the formation energy came out at 6.40 eV at a charge of +3 and 5.59 eV at +2. Counted from the valence-band top, the runs put the level (+2/+1) at 0.68 eV.", "Cl₂ is taken as no richer than at 1000 K and 1 bar, and all else is at 0 K.", "HSE06 often makes so wide a gap too narrow, by a few tenths of an eV or, in the widest, by over 2 eV, so levels may lie further from one edge or both than is given, and one just inside the true gap may be missed. The edges' error also passes into the formation energies of charged states, and of those with a shallow or localised carrier.", "The chemical potentials rest on energies at 0 K in r²SCAN, by our DFT code, of the elements, the host and any competing phases, each relaxed within its symmetry and searched for lower magnetic states in small cells. Those phases were picked from lists of known and predicted crystals by earlier calculations and learned potentials' estimates, so one may have been missed. Unmeasured cells that seem to be only the host with a little of the guest weren't counted.", "Between the charges +2 and +1 this Cl's Bader charge changes by only 0.01 e, so the carriers that make that difference probably lie mostly on the host's atoms.", "Between the charges +1 and −1 this Cl's Bader charge changes by only 0.02 e, so the carriers that make that difference probably lie mostly on the host's atoms."], "on HSE06": ["Our DFT code then relaxed the perfect cell and eight of the defect's structures in HSE06, on the same lattice. The perfect cell's atoms hardly moved. The valence-band top and the gap of 9.56 eV are HSE06's by our DFT code for the crystal's own cell, whose atoms were relaxed likewise, but on a k-mesh and with its symmetry kept. That hardly changed the gap.", "A charge of +2 isn't counted, since in r²SCAN the last carrier at +2 lies on the host, and is repelled by the defect.", "At each structure's end our DFT code searched for a lower electronic state, with the net spin free. The atoms were held in that search, so it can miss a state that is lower only once they have moved. For the states that count it found none more than 0.03 eV lower.", "At a charge of 0 the defect was also relaxed from the structure and spin that it has in DD-RSH-CAM, which gave the state that counts, whose gain on relaxing is from there. Last, this hybrid relaxed the defect straight from each supplied structure. At +2 and −1 that gave the state that counts, whose gain on relaxing is from there.", "With r²SCAN, VASP also relaxed the states that are stable or nearly so in a larger supercell, of 224 atoms whose images lie 12.5 Å apart, and corrected them likewise. That changed their energies by −0.23 eV at +3, −0.26 eV at +2, −0.26 eV at +1, −0.20 eV at 0 and −0.30 eV at −1. HSE06 wasn't run in that cell, and its energies at those charges are given the same changes. Any other charge takes the change of the nearest one that was repeated.", "As the Fermi level rises through the gap, the defect's charge seems to go from +2 to +1, then −1. (+2/+1) isn't settled, and came out 0.40 eV above the valence-band top and 9.16 eV below the conduction-band bottom. (+1/−1) lies 4.51 eV above the valence-band top and 5.06 eV below the conduction-band bottom. It takes more than one electron at once (negative U), and there the charge 0 lies 0.76 eV higher.", "Counting from the valence-band top, the study from r²SCAN's energies, in the same gap, has (+2/+1) at 0.68 eV; (+1/−1) at 4.56 eV. Not all of that study's levels are settled.", "At a charge of −1, it has 4 Be at 2.00 to 2.03 Å, and one O atom has moved 2.9 Å away from it. At a charge of +1, it has 4 Be at 1.97 to 2.06 Å, and one O atom has moved 2.7 Å away from it, and two O have formed a bond of 1.35 Å. At a charge of +2, with one unpaired electron and 77% of the atoms' spin on two O, it has 4 Be at 1.98 to 2.02 Å, and one O atom has moved 2.8 Å away from it, and two O have formed a bond of 1.28 Å.", "The defect's own relaxation in HSE06 gained 0.08 eV at +3, 0.06 eV at +2, 0.03 eV at +1, 0.02 eV at 0 and 0.01 eV at −1.", "HSE06 often makes so wide a gap too narrow, by a few tenths of an eV or, in the widest, by over 2 eV, so levels may lie further from one edge or both than is given, and one just inside the true gap may be missed.", "The search can miss holes that are trapped on separate anions, and the hybrid was given a further start for them only where its notes say so, on one choice of atoms. So a state with several holes may lie lower than any here, by some tenths of an eV or more, which would move or add levels on the valence band's side."], "on DD-RSH-CAM": ["Our DFT code then relaxed the perfect cell and seven of the defect's structures in DD-RSH-CAM, on the same lattice. The perfect cell's atoms hardly moved. The valence-band top and the gap of 11.66 eV are DD-RSH-CAM's by our DFT code for the crystal's own cell, whose atoms were relaxed likewise, but on a k-mesh and with its symmetry kept. That narrowed the gap by 0.01 eV. DD-RSH-CAM's share of exact exchange falls from 100% at short range to 34% at long range, which is the inverse of the crystal's electronic permittivity, and is half way between at 0.3 Å.", "A charge of +3 or +2 isn't counted, since in r²SCAN the last carrier at +2 lies on the host, and is repelled by the defect.", "At each structure's end our DFT code searched for a lower electronic state, with the net spin free. The atoms were held in that search, so it can miss a state that is lower only once they have moved. For the states that count it found none more than 0.03 eV lower.", "Last, this hybrid relaxed the defect straight from each supplied structure. At +2 and −1 that gave the state that counts, whose gain on relaxing is from there.", "With r²SCAN, VASP also relaxed the states that are stable or nearly so in a larger supercell, of 224 atoms whose images lie 12.5 Å apart, and corrected them likewise. That changed their energies by −0.23 eV at +3, −0.26 eV at +2, −0.26 eV at +1, −0.20 eV at 0 and −0.30 eV at −1. DD-RSH-CAM wasn't run in that cell, and its energies at those charges are given the same changes. Any other charge takes the change of the nearest one that was repeated.", "As the Fermi level rises through the gap, the defect's charge seems to go from +3 to +2, then +1, then −1. (+3/+2) isn't settled, and came out 0.12 eV above the valence-band top and 11.55 eV below the conduction-band bottom. (+2/+1) isn't settled, and came out 1.72 eV above the valence-band top and 9.94 eV below the conduction-band bottom. (+1/−1) lies 5.91 eV above the valence-band top and 5.75 eV below the conduction-band bottom. It takes more than one electron at once (negative U), and there the charge 0 lies 0.78 eV higher.", "Counting from the valence-band top, the study from r²SCAN's energies, in HSE06's gap of 9.6 eV, has (+2/+1) at 0.68 eV; (+1/−1) at 4.56 eV. That puts (+2/+1) 8.89 eV and (+1/−1) 5.00 eV below HSE06's conduction-band bottom. Not all of that study's levels are settled.", "At a charge of −1, it has 4 Be at 2.01 to 2.05 Å, and one O atom has moved 2.9 Å away from it. At a charge of +1, it has 4 Be at 1.97 to 2.06 Å, and one O atom has moved 2.7 Å away from it, and two O have formed a bond of 1.35 Å. At a charge of +2, with one unpaired electron and 62% of the atoms' spin on one O, it has 4 Be at 2.00 to 2.03 Å, and one O atom has moved 2.8 Å away from it, and two O have formed a bond of 1.26 Å. At a charge of +3, it has 2 O at 1.55 Å, and one Be atom has moved 1.6 Å away from it.", "The defect's own relaxation in DD-RSH-CAM gained 0.29 eV at +3, 0.18 eV at +2, 0.06 eV at +1, 0.40 eV at 0 and 0.06 eV at −1.", "That near the valence-band top, and at so high a charge, (+3/+2) may not lie in the gap at all, given the error of the correction for the cell's size. The study stops at a charge of +3, though the defect may have more electrons to lose. So a level may be missing where the Fermi level is low.", "In our tests on oxides of Zn, Cd or main-group metals, DD-RSH-CAM's gap was usually wider than the measured one, in nine of them by 0.7 eV on average. So this gap may be too wide, and levels may lie nearer one edge or both than is given.", "The search can miss holes that are trapped on separate anions, and the hybrid was given a further start for them only where its notes say so, on one choice of atoms. So a state with several holes may lie lower than any here, by some tenths of an eV or more, which would move or add levels on the valence band's side."]}, "run_times": ["HSE06 single point, with a search for lower states, in our DFT code (104 atoms): 123 s on 8 vCPUs (AMD EPYC).", "HSE06 relaxation, with a search for lower states, in our DFT code, 9 runs (104 to 105 atoms): 61 to 1,171 s each on 8 vCPUs (AMD EPYC, AMD EPYC 9755, Intel Xeon).", "HSE06 band edges of the host in our DFT code, 2 runs (4 atoms): 5 to 6 s each on 16 vCPUs (AMD EPYC).", "HSE06 relaxation of the host's own cell in our DFT code (4 atoms): 7 s on 8 vCPUs (AMD EPYC).", "DD-RSH-CAM single point, with a search for lower states, in our DFT code (104 atoms): 230 s on 8 vCPUs (AMD EPYC).", "DD-RSH-CAM relaxation, with a search for lower states, in our DFT code, 8 runs (104 to 105 atoms): 119 to 2,657 s each on 8 vCPUs (AMD EPYC, Intel Xeon).", "DD-RSH-CAM band edges of the host in our DFT code (4 atoms): 6 s on 16 vCPUs (AMD EPYC).", "DD-RSH-CAM relaxation of the host's own cell in our DFT code (4 atoms): 14 s on 8 vCPUs (AMD EPYC).", "DD-RSH-CAM band edges of the host in our DFT code (4 atoms): 28 s on 8 vCPUs (Intel Xeon).", "HSE06 single point of a reference in our DFT code (2 atoms): 6 s on 8 vCPUs (AMD EPYC).", "r²SCAN single point, with a search for lower states, in our DFT code, 4 runs (104 to 105 atoms): 48 to 93 s each on 8 vCPUs (AMD EPYC 9755, Intel Xeon).", "r²SCAN single point of a reference in our DFT code (2 atoms): 4 s on 8 vCPUs (AMD EPYC).", "G₀W₀ of the host in our DFT code (4 atoms): 12 s on 16 vCPUs (Intel Xeon).", "G₀W₀ of a doped supercell in our DFT code, 2 runs (105 atoms): 39 to 220 s each on 16 vCPUs (AMD EPYC 9755, Intel Xeon)."]}